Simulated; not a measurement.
{"formula": "CrAs", "space_group": "P6_3/mmc", "property": "optical response and colour of a metal", "method": {"name": "r²SCAN", "program": "dft", "known_error": "In our tests on 21 metals, its reflectance near 633 nm missed the measured one by 4 percentage points in the median, but by 19 to 28 in copper, TiN and AuAl₂, and in an earlier test by 38 in VN."}, "notes": ["The spectrum is that of independent particles, without local fields or spin–orbit coupling. The free electrons' damping isn't calculated, but taken as 0.1 eV. The transitions between bands are smeared by 0.1 eV, and their lifetimes, which would smooth peaks and dips, are left out.", "A reflectance is a flat surface's at normal incidence, and the colour is that of its mirror reflection in daylight. They and ε are means over polarisations. The film is free-standing and has that mean ε, and the sunlight is AM1.5G. The sphere is far smaller than the wavelength, and a value for a range is a mean over photon energy. The dip is the lowest clear local minimum from 390 to 750 nm, and its place is only rough.", "These are the figures of the magnetic order that is given, and can change much with that order. The plasma energy and colour can be far off if the moments are false.", "The lowest plasmon is taken as the first energy at which ε₁ rises through zero with an ε₂ under 2, or under 5 if that zero is sharp. The strongest peak of energy loss can lie far higher. Over 8 eV ε₁ often grazes zero, so the plasmon can be many eV wide, and another zero could have counted. Its energy hasn't been tested against measurement.", "The remaining notes are on the crystal's structure and ground state.", "r²SCAN can give a metal moments that are too large, or that the real one lacks, and can choose the wrong order.", "r²SCAN's large moments on Cr made several metals' volumes over 5% too large in our tests."], "caution": "The crystal's structure or ground state is in some doubt; see the notes after the results.", "structure": {"cell": {"a": 3.759, "c": 5.46}, "sites": [["Cr", "2a", 0, 0, 0], ["As", "2c", "1/3", "2/3", 0.25]], "relaxed_in": "r²SCAN", "starting_structure": "a measured one from the Crystallography Open Database"}, "values": {"unscreened_plasma_energy_of_free_electrons_eV": 3.05, "least_unscreened_plasma_energy_over_polarisations_eV": 2.75, "polarisation_of_plasmon_and_onset": "along c", "lowest_plasmon_eV": 20.15, "interband_onset_eV": null, "reflectance_percent": {"450 nm": 46, "550 nm": 42, "633 nm": 40, "650 nm": 41}, "permittivity_at_633_nm": {"ε1": 9.6, "ε2": 12}, "dip_in_reflectance": {"wavelength_nm": 620, "reflectance_percent": 40}, "interband_ε2": {"0.5 eV": 22, "0.75 eV": 33, "1 eV": 19, "1.25 eV": 14, "1.5 eV": 11, "2 eV": 12, "3 eV": 18, "5 eV": 11}, "colour_CIELAB": {"L*": 71, "a*": -1, "b*": -4, "C*": 4}, "sunlight_absorbed_by_an_opaque_piece_percent": 54, "daylight_through_a_10_nm_film_percent": 30, "width_of_hyperbolic_range_eV": 0.0, "absorption_of_a_small_sphere_in_water_um2_per_um3": {"400 to 700 nm": 10, "700 to 1350 nm": 6.4}, "mean_interband_ε2_from_800_to_2500_nm": 20}, "ground_state": {"method": "r²SCAN", "program": "dft", "energy_above_hull_meV_per_atom": 0, "magnetic_order": "antiferromagnetic"}, "notes_on_the_results": {"notes": ["The free electrons' plasma energy is 3.05 eV (2.8 across c and 3.6 along c). The plasmon is given for light polarised along c, where the crystal conducts best. That polarisation's ε₁ first rises through zero at 0.54 eV, but with an ε₂ of 42 that is too damped to count as a plasmon. The lowest zero that is sharp, or has little loss, is the plasmon at 20.15 eV.", "Up to 8 eV, the mean ε₂ of the transitions between bands has local peaks of 34 at 0.7 eV and 18 at 2.9 eV. For light polarised along c, the ε₂ of the transitions between bands is already over 1 at 0.3 eV, the lowest energy that is looked at, so no onset is given. A clear window, in which it stays under 1 just above the plasmon, is looked for only where the plasmon lies under 5 eV.", "At 633 nm, depending on the polarisation, it reflects 42% across c and 37% along c, a contrast of 4 points by the unrounded values.", "The absorption of a small sphere of it in water has no strong, clear peak between 0.5 and 5 eV, but rises to 43 μm² per μm³ by 5 eV. The sphere's plasmon needs ε₁ near −3.5 and a small ε₂.", "From 3.89 eV to 4.95 eV, ε₁ is negative for one polarisation and positive for another, and that is the widest of several such stretches. But to count as hyperbolic it has to be larger in size than ε₂ in both, and no such range is 0.05 eV wide. Within that stretch it comes nearest at 4.48 eV, where ε is 1.2 + 12i across c and −3.1 + 12i along c.", "The remaining notes are on the crystal's structure and ground state.", "Its volume ends 7% larger than in the measured structure from which it began, which is beyond the usual error.", "The crystal's relaxation began in space group Pnma with 8 atoms in the primitive cell, and ended within 0.03 Å of the higher symmetry of space group P6_3/mmc."]}, "run_times": {"this_property": ["r²SCAN single point with independent-particle optics (4 atoms, 3,240 k-points, 31 empty bands, spin-polarised): 12 min on 16 vCPUs (Intel Xeon)."]}}